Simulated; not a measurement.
{"formula": "Zn2TeS", "space_group": "Cm", "property": "point defect", "of": {"defect": "interstitial H"}, "method": {"name": "r²SCAN supercell at one k-point, searched from several starting structures in PBEsol, corrected for its size, and set against HSE06's band edges", "program": "VASP 6.6.1, with our DFT code for the band edges and the permittivity, and pydefect 0.10.1 for the correction", "known_error": "Hydrogen's levels were 0.07 eV from measured ones on average in eight semiconductors; formation energies were 0.5 eV off for Schottky and Frenkel pairs, nearly all in halides, and a like calculation of neutral oxygen vacancies was 0.8 eV off."}, "notes": ["Charges from +1 to −1 were calculated, in a supercell of 48 atoms whose images lie 10.7 Å apart. There, at one mean-value k-point, away from Γ, VASP relaxed 13 defect structures with PBEsol, and then, with r²SCAN, the best at each charge that the defect held. A relaxation stops, often at its first step in the second functional, once it is predicted to gain under 4 meV more in the first or 8 meV in the second, and that gain is counted. One that runs out of steps may have up to 50 meV left. The size correction (after Kumagai and Oba) uses a static permittivity of 9.8 to 10.2 by axis.", "H₂ is taken as no richer than at 1000 K and 1 bar, and all else is at 0 K. Steam and hydrogen's other gaseous compounds are counted only as solids at 0 K, so in a crystal that hydrogen reduces easily the true formation energy is higher.", "Only its likeliest places were calculated, so a lower one may have been missed. Only the nearest neighbours are listed, so longer bonds may be left out.", "The remaining notes are on the crystal's structure and ground state.", "The gap in r²SCAN is typically 20 to 30% too narrow, by our tests."], "caution": "Some of these results are doubtful; see the notes after them.", "values": {"host_band_gap_eV": 2.1, "stable_charges": [1, -1], "transition_levels": [{"charges": "+1/-1", "above_valence_band_eV": 1.0, "below_conduction_band_eV": 1.1}], "formation_energy_with_fermi_level_at_valence_band_top_eV": {"+1": 1.18, "0": 2.66, "-1": 3.18}, "formation_energy_with_fermi_level_in_mid_gap_eV": 2.13, "growth_for_these_energies": {"favours_the_defect": "most", "chemical_potentials_from_elements_at_0_K_eV": {"H": -0.71}, "in_equilibrium_with": ["H₂ gas at 1000 K and 1 bar"]}, "capture_of_a_carrier": {"charge_before": 0, "captures": "hole", "zero_phonon_line_eV": 1.48, "relaxation_energy_eV": 1.65, "mean_phonon_energy_meV": null, "huang_rhys_factor": null, "classical_barrier_to_nonradiative_capture_eV": null, "emission_peak_if_radiative_eV": null, "emission_width_at_300_K_eV": null}}, "structure": {"cell": {"a": 13.464, "b": 4.078, "c": 7.037, "beta": 100.39}, "sites": [["Zn", "2a", 0, 0, 0], ["Zn", "2a", 0.2278, 0, 0.748], ["Zn", "2a", 0.4718, 0, 0.4433], ["Zn", "2a", 0.7437, 0, 0.2031], ["Te", "2a", 0.4256, 0, 0.7915], ["Te", "2a", 0.6692, 0, 0.5256], ["S", "2a", 0.1784, 0, 0.0482], ["S", "2a", 0.921, 0, 0.275]], "relaxed_in": "r²SCAN", "starting_structure": "a calculated one from the Alexandria database"}, "ground_state": {"method": "r²SCAN", "program": "our DFT code", "energy_above_hull_meV_per_atom": 50, "magnetic_order": "none"}, "notes_on_the_results": {"notes": ["Aligned by the mean electrostatic potential, HSE06's valence-band top lies 0.29 eV below r²SCAN's, and its conduction-band bottom 0.19 eV above r²SCAN's, whose gap is 1.61 eV with the supercell's settings. These values leave out spin–orbit coupling, which narrows the ground state's gap by 0.10 eV. Unless it is said below, a deep level stays put while those edges move, so its depth changes by that edge's shift.", "The level (+1/−1) takes more than one electron at once (negative U), and there the charge 0 lies 0.48 eV higher.", "At a charge of +1, it has 1 S at 1.36 Å, and one Zn atom has moved 0.9 Å away from it. At a charge of −1, it has 2 Zn at 1.66 to 1.70 Å, and one Zn atom has moved 0.9 Å towards it.", "At a charge of 0 the defect can capture a hole from the valence-band top, which frees 1.48 eV. The atoms then rearrange, by 10.0 amu^½ Å in mass-weighted distance, and give 1.65 eV to phonons, which is more than that, so it gives off no light. Of that relaxation, 0.02 eV is the correction for the cell's size, mostly for the ions' polarisation beyond it. The motion and its forces are only those within the cell. An atom moves by 1.5 Å or more, so that distance is too long if a like site lies nearer. By the forces that set off that motion, the phonons' mean energy is 20 meV, and so the Huang–Rhys factor is 84. The two states' parabolas cross 0.00 eV up, which is the classical barrier to capture without light. Any error in HSE06's gap passes into these energies. This capture is at the level (+1/0), 1.48 eV above the valence-band top and 0.62 eV below the conduction-band bottom. That isn't among the levels above, since the state at a charge of 0 misses being stable by 0.48 eV where it comes nearest. In that state, with one unpaired electron and 57% of the atoms' spin on one H and one Te, it has 1 Zn at 1.68 Å. One pair of parabolas doesn't describe so long a move, so the phonons' energy, the Huang–Rhys factor and the barrier can't be trusted. In our tests in GaN, this method's emission peaks were 0.15 to 0.9 eV too low.", "These further numbers aren't settled. At a charge of 0 the search for a trapped hole found one that is bound by 0.63 eV, but only 24% of it lies on its leading atom. The distortion that traps the hole costs 0.74 eV, so that its light would peak at 0.73 eV."]}, "run_times": {"this_property": ["Our DFT code, r²SCAN single point (8 atoms, 60 k-points): 5 s on 4 vCPUs (Intel Xeon 6975P-C).", "Our DFT code, HSE06 single point with band energies (8 atoms, 64 k-points, bands at 1 k-point): 79 s on 16 vCPUs (AMD EPYC).", "Our DFT code, r²SCAN single point with band energies (8 atoms, 96 k-points, bands at 4 k-points): 18 s on 4 vCPUs (Intel Xeon Platinum 8488C).", "Our DFT code, r²SCAN DFPT Γ-point phonons, permittivity and Born charges with their ground state (8 atoms, 80 k-points, 640-point k-mesh for the density and further k-points of its own for the field's response): 95 s on 16 vCPUs (AMD EPYC).", "pydefect, finite-size charge corrections, 20 runs: 2 to 3 s each on 4 vCPUs, summing to 49 s.", "Its runs, timed or not, include those on the perfect crystal, and any on an element, but not those behind its hull of competing phases."]}}